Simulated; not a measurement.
{"formula": "CoGaAlO4", "space_group": "P4_122", "property": "band gap", "method": {"name": "HSE06, without phonons or spin–orbit coupling", "program": "dft", "known_error": "In our tests on 44 magnetic insulators of 3d metals, HSE06 missed the measured gap, mostly an edge of absorption, by 0.7 eV on average, and was usually too wide."}, "notes": ["Excitations within a partly filled d shell can absorb light far below this gap.", "The remaining notes are on the crystal's structure and ground state.", "r²SCAN+U can choose the wrong magnetic order, or give one to a crystal that really has none."], "values": {"band_gap_eV": 4.16, "gap_type": "direct", "valence_top_at": "Γ", "conduction_bottom_at": "Γ", "least_direct_gap_eV": 4.16, "sizes_of_the_largest_moments_within_atomic_spheres_μB": {"Co": 2.52}}, "structure": {"cell": {"a": 5.824, "c": 8.22}, "sites": [["Co", "4c", 0.2498, 0.2498, 0.375], ["Ga", "4a", 0, 0.2556, 0], ["Al", "4b", 0.5, 0.2558, 0], ["O", "8d", 0.0319, 0.258, 0.7589], ["O", "8d", 0.2582, 0.4778, 0.9826]], "relaxed_in": "r²SCAN+U (U = 2.3 eV on Co)", "starting_structure": "a calculated one from the Open Quantum Materials Database"}, "ground_state": {"method": "r²SCAN+U", "program": "dft", "energy_above_hull_meV_per_atom": 4, "band_gap_eV": 3.33, "magnetic_order": "antiferromagnetic"}, "run_times": {"this_property": ["HSE06 single point (28 atoms, 32 k-points, spin-polarised): 86 s on 16 vCPUs (AMD EPYC)."]}}